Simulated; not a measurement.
{"material": "amorphous Ga₀.₆Nb₀.₄O₁.₉ on GaN", "family": "amorphous insulators on GaN and silicon carbide", "design": {"channel": "GaN", "host": "Ga", "guest": "Nb", "share": 0.4, "nitrogen": 0}, "what": "one cell of amorphous Ga₀.₆Nb₀.₄O₁.₉", "formula": "Ga23Nb15O72", "method": "Quenched from the melt with the learned potential PET-MAD, which also gave the vibrations, and relaxed with its cell in r²SCAN (our DFT code). The gap with vibrations is from one snapshot, so its difference from the gap at rest is noisy. A gap is at Γ. It passes over one filled level for every 20 anions, and up to as many empty ones that are spread over fewer than ten atoms. The optical permittivity is from r²SCAN in VASP.", "check_against_measurements": {"summary": "Barriers for holes were compared with 18 photoemission values from three groups, mostly of simple oxides on GaN. A change of insulator within one group's values was 0.63 eV off, against 1.03 eV for predicting no change, but among the metal oxides alone it was hardly better than predicting no change. Barriers for electrons failed the same check (1.6 eV off, no better than no change), and oxynitrides, the interface's own dipole and the other properties are unchecked.", "properties": {"barrier for holes": {"bar": "missed, with an error in a change of 0.63 eV, where 0.5 was allowed and predicting no change gives 1.03", "least_change_taken_as_resolved": "0.65 eV"}}, "failed": {"barrier for electrons": "an error in a change of 1.63 eV, against a bar of 0.50 and 1.60 for predicting no change"}}, "known_limit": "Against 12 measured cases on GaN and SiC, ten of this method's conduction edges were within about 0.8 eV, as often high as low. MgO's was about 3 eV too low, and that of an oxide of Al and Ti 1.5 eV too high. So a change in the barrier for electrons between insulators was no better than predicting none.", "caveats": ["By our own rule, a cell is partly crystallised if its cations' strongest Bragg peak is over half a perfect crystal's. Glassy ones have 0.15 to 0.4 of it, and some lie between.", "The hybrid's gaps of these glasses can miss those of real films by about 2 eV either way. Silica's is 9.9 eV against a measured 8.9 (Afanas'ev and Stesmans, 2000), and MgO's barriers on GaN are 2.3 eV for holes and 0.1 for electrons, against a measured 1.2 and 2.8 (Supardan and colleagues, 2019)."], "quench_ps": 15.0, "partly_crystallised": false, "density_g_cm3": 4.351, "optical_permittivity_zz": 3.59, "gap_ev": {"r2scan": 4.041, "hse06": 5.163, "dielectric_dependent_pbe0": 6.206, "dielectric_dependent_pbe0_with_vibrations": 5.8}, "cations": {"Ga": {"anions_around": 4.348, "median_bond_angstrom": 1.877}, "Nb": {"anions_around": 5.467, "median_bond_angstrom": 1.951}}, "largest_force_left_ev_angstrom": 0.034, "structure_from_learned_potential": {"lattice_angstrom": [[11.653, 0.0, 0.0], [0.0, 11.653, 0.0], [0.0, 0.0, 11.653]], "sites_fractional": [["O", 0.2303, 0.4989, 0.0425], ["Nb", 0.3115, 0.1865, 0.1847], ["O", 0.1901, 0.4868, 0.2925], ["O", 0.8636, 0.3838, 0.5143], ["O", 0.3773, 0.2946, 0.0909], ["Nb", 0.7305, 0.8673, 0.8984], ["Nb", 0.1337, 0.5478, 0.1597], ["Nb", 0.7292, 0.9379, 0.1714], ["Ga", 0.187, 0.9778, 0.0091], ["O", 0.7786, 0.4615, 0.2745], ["Ga", 0.0141, 0.7288, 0.8544], ["O", 0.6163, 0.36, 0.0144], ["O", 0.0244, 0.2099, 0.2025], ["O", 0.4768, 0.4434, 0.6722], ["O", 0.2845, 0.4105, 0.5378], ["O", 0.5305, 0.9771, 0.4128], ["Ga", 0.9876, 0.2601, 0.8224], ["O", 0.564, 0.9032, 0.8567], ["O", 0.4831, 0.8771, 0.6397], ["O", 0.1071, 0.2959, 0.9322], ["Ga", 0.632, 0.4295, 0.6512], ["Ga", 0.2063, 0.3819, 0.4083], ["Ga", 0.4772, 0.2861, 0.9682], ["O", 0.7063, 0.2167, 0.8448], ["O", 0.4659, 0.7226, 0.4312], ["O", 0.9506, 0.1355, 0.4617], ["O", 0.6529, 0.8263, 0.04], ["Ga", 0.0687, 0.4921, 0.7058], ["O", 0.3141, 0.9728, 0.7767], ["O", 0.9811, 0.5738, 0.8121], ["O", 0.6464, 0.2717, 0.6316], ["Ga", 0.6271, 0.6098, 0.8339], ["O", 0.8929, 0.3698, 0.9051], ["O", 0.4732, 0.1344, 0.9083], ["O", 0.7175, 0.1613, 0.3747], ["Nb", 0.5733, 0.1635, 0.3173], ["O", 0.104, 0.0041, 0.8765], ["Ga", 0.6961, 0.3668, 0.165], ["O", 0.74, 0.7203, 0.8462], ["O", 0.3356, 0.8861, 0.2825], ["Ga", 0.9561, 0.9872, 0.9505], ["O", 0.8313, 0.9778, 0.2858], ["O", 0.4823, 0.2083, 0.4436], ["O", 0.0459, 0.9163, 0.0734], ["Nb", 0.0717, 0.9262, 0.4706], ["Ga", 0.5541, 0.7001, 0.0685], ["Ga", 0.231, 0.3956, 0.9257], ["Ga", 0.1842, 0.7001, 0.6165], ["O", 0.8093, 0.5419, 0.0421], ["O", 0.6375, 0.0621, 0.1818], ["O", 0.5811, 0.6375, 0.6855], ["Nb", 0.3365, 0.3827, 0.6864], ["O", 0.1689, 0.8064, 0.501], ["Ga", 0.1623, 0.9376, 0.7464], ["Nb", 0.7932, 0.614, 0.1912], ["O", 0.8074, 0.97, 0.0196], ["O", 0.237, 0.2537, 0.3119], ["O", 0.213, 0.1062, 0.0913], ["O", 0.374, 0.3554, 0.8697], ["O", 0.8469, 0.7742, 0.1551], ["O", 0.5225, 0.6202, 0.9429], ["O", 0.0382, 0.3369, 0.6893], ["O", 0.1, 0.5771, 0.5839], ["Nb", 0.7951, 0.512, 0.453], ["Ga", 0.9447, 0.5248, 0.9637], ["O", 0.6921, 0.4675, 0.7934], ["O", 0.906, 0.8902, 0.4893], ["O", 0.1362, 0.0348, 0.372], ["O", 0.7344, 0.0432, 0.5613], ["O", 0.1798, 0.71, 0.1684], ["Nb", 0.4635, 0.0131, 0.8057], ["O", 0.8936, 0.1858, 0.6977], ["Ga", 0.9636, 0.269, 0.5588], ["Nb", 0.4851, 0.7244, 0.5967], ["O", 0.3002, 0.8771, 0.013], ["O", 0.1286, 0.779, 0.752], ["Nb", 0.9714, 0.2718, 0.0691], ["O", 0.8463, 0.6226, 0.5572], ["O", 0.3698, 0.227, 0.6715], ["O", 0.6399, 0.6136, 0.1714], ["O", 0.5543, 0.0754, 0.6768], ["Nb", 0.0122, 0.7811, 0.1699], ["O", 0.0763, 0.3054, 0.4476], ["O", 0.9473, 0.1514, 0.9482], ["Ga", 0.7331, 0.3594, 0.9053], ["O", 0.819, 0.2859, 0.1083], ["Nb", 0.4821, 0.8431, 0.3263], ["O", 0.4474, 0.741, 0.1734], ["O", 0.6655, 0.8038, 0.5328], ["O", 0.9129, 0.8527, 0.8689], ["O", 0.9847, 0.613, 0.2126], ["O", 0.7992, 0.6643, 0.3563], ["Ga", 0.5055, 0.2062, 0.5933], ["Ga", 0.606, 0.9488, 0.5533], ["Nb", 0.7399, 0.1351, 0.7136], ["Ga", 0.3073, 0.8044, 0.1475], ["O", 0.2131, 0.4628, 0.7768], ["Ga", 0.8092, 0.763, 0.4877], ["O", 0.0354, 0.8361, 0.3086], ["O", 0.5791, 0.3036, 0.2433], ["O", 0.3396, 0.6794, 0.6387], ["O", 0.0265, 0.6683, 0.0031], ["O", 0.6496, 0.4909, 0.5076], ["O", 0.6321, 0.8385, 0.26], ["Ga", 0.0726, 0.177, 0.3523], ["O", 0.1001, 0.9934, 0.616], ["O", 0.7536, 0.9949, 0.7883], ["Ga", 0.8231, 0.0503, 0.4278], ["O", 0.4292, 0.1001, 0.2336], ["O", 0.0189, 0.4335, 0.0876]]}, "structure_after_r2scan": {"lattice_angstrom": [[11.839, -0.224, -0.102], [-0.224, 11.632, -0.271], [-0.102, -0.271, 11.512]], "sites_fractional": [["O", 0.2309, 0.4998, 0.058], ["Nb", 0.317, 0.1921, 0.194], ["O", 0.1862, 0.4994, 0.3085], ["O", 0.8658, 0.3877, 0.5149], ["O", 0.3853, 0.2966, 0.1005], ["Nb", 0.7263, 0.8719, 0.8935], ["Nb", 0.1322, 0.5498, 0.172], ["Nb", 0.7283, 0.931, 0.1704], ["Ga", 0.1846, 0.9773, 0.0162], ["O", 0.7783, 0.4604, 0.2713], ["Ga", 0.0051, 0.7314, 0.8438], ["O", 0.6175, 0.3641, 0.0197], ["O", 0.0232, 0.2118, 0.1989], ["O", 0.4865, 0.4256, 0.6818], ["O", 0.2873, 0.4061, 0.5505], ["O", 0.5371, 0.9737, 0.4124], ["Ga", 0.9891, 0.2616, 0.8183], ["O", 0.5596, 0.9042, 0.8621], ["O", 0.4858, 0.879, 0.6398], ["O", 0.1074, 0.2964, 0.9336], ["Ga", 0.6386, 0.4233, 0.6498], ["Ga", 0.2028, 0.3925, 0.4194], ["Ga", 0.4782, 0.2879, 0.9739], ["O", 0.7135, 0.2354, 0.8491], ["O", 0.4642, 0.7172, 0.4252], ["O", 0.9537, 0.1362, 0.4605], ["O", 0.6529, 0.8206, 0.034], ["Ga", 0.0841, 0.49, 0.7054], ["O", 0.3157, 0.9667, 0.7768], ["O", 0.9886, 0.5705, 0.8046], ["O", 0.6492, 0.2665, 0.6299], ["Ga", 0.6207, 0.6115, 0.8239], ["O", 0.9006, 0.3709, 0.9019], ["O", 0.4768, 0.1364, 0.9078], ["O", 0.7181, 0.1547, 0.381], ["Nb", 0.5754, 0.1534, 0.3213], ["O", 0.1063, 0.0034, 0.881], ["Ga", 0.6964, 0.3548, 0.1662], ["O", 0.7314, 0.7263, 0.8294], ["O", 0.3421, 0.8801, 0.2852], ["Ga", 0.9574, 0.9875, 0.9483], ["O", 0.831, 0.9755, 0.2867], ["O", 0.4855, 0.2041, 0.4455], ["O", 0.0422, 0.92, 0.0744], ["Nb", 0.0686, 0.9332, 0.4715], ["Ga", 0.5537, 0.6951, 0.0638], ["Ga", 0.2318, 0.3978, 0.9328], ["Ga", 0.1766, 0.7031, 0.6075], ["O", 0.8078, 0.5284, 0.0291], ["O", 0.6336, 0.0489, 0.1829], ["O", 0.5647, 0.6326, 0.6769], ["Nb", 0.3429, 0.3735, 0.6971], ["O", 0.1559, 0.8086, 0.497], ["Ga", 0.1633, 0.9402, 0.7475], ["Nb", 0.7933, 0.6111, 0.188], ["O", 0.8105, 0.9669, 0.0222], ["O", 0.2384, 0.2632, 0.3186], ["O", 0.2141, 0.1101, 0.0995], ["O", 0.3713, 0.3522, 0.8786], ["O", 0.8443, 0.7693, 0.1508], ["O", 0.5179, 0.614, 0.9332], ["O", 0.0464, 0.3344, 0.6872], ["O", 0.1084, 0.5652, 0.5761], ["Nb", 0.7975, 0.5105, 0.4527], ["Ga", 0.9501, 0.5263, 0.9595], ["O", 0.6967, 0.4753, 0.7936], ["O", 0.9058, 0.8941, 0.4904], ["O", 0.1357, 0.0411, 0.3748], ["O", 0.7386, 0.0413, 0.5663], ["O", 0.1739, 0.7138, 0.1688], ["Nb", 0.4649, 0.0095, 0.8042], ["O", 0.8893, 0.1918, 0.6955], ["Ga", 0.963, 0.2741, 0.5553], ["Nb", 0.4767, 0.7242, 0.5922], ["O", 0.2916, 0.8757, 0.014], ["O", 0.1212, 0.7813, 0.7452], ["Nb", 0.9706, 0.2732, 0.0669], ["O", 0.8479, 0.6299, 0.557], ["O", 0.3682, 0.2167, 0.6729], ["O", 0.6437, 0.6101, 0.1589], ["O", 0.5568, 0.077, 0.6798], ["Nb", 0.0087, 0.7828, 0.1639], ["O", 0.0703, 0.315, 0.4422], ["O", 0.9469, 0.1499, 0.9431], ["Ga", 0.741, 0.3844, 0.918], ["O", 0.8203, 0.2856, 0.1038], ["Nb", 0.4859, 0.8361, 0.3228], ["O", 0.4445, 0.7378, 0.1636], ["O", 0.6645, 0.8021, 0.532], ["O", 0.9082, 0.8551, 0.8587], ["O", 0.9815, 0.6157, 0.2086], ["O", 0.797, 0.6624, 0.3542], ["Ga", 0.5035, 0.2015, 0.5978], ["Ga", 0.6101, 0.9471, 0.5555], ["Nb", 0.7374, 0.1437, 0.7207], ["Ga", 0.3064, 0.8018, 0.1445], ["O", 0.2215, 0.4625, 0.784], ["Ga", 0.8064, 0.7659, 0.4891], ["O", 0.0305, 0.8434, 0.3056], ["O", 0.5853, 0.2905, 0.2466], ["O", 0.331, 0.6892, 0.631], ["O", 0.015, 0.6789, 0.9959], ["O", 0.6552, 0.4829, 0.5069], ["O", 0.6332, 0.8285, 0.2569], ["Ga", 0.0744, 0.1799, 0.3494], ["O", 0.1026, 0.0011, 0.6206], ["O", 0.7458, 0.0028, 0.7948], ["Ga", 0.8234, 0.049, 0.4325], ["O", 0.4261, 0.0977, 0.2356], ["O", 0.0199, 0.4379, 0.0889]]}, "run_times": ["r²SCAN and HSE06 on the channel's crystal in our DFT code (4 atoms): 11 s on 16 vCPUs (Intel Xeon).", "melt, quench and vibrations of the glass with PET-MAD, 6 runs (110 atoms): 2,118 to 2,703 s each on 4 vCPUs (AMD EPYC).", "r²SCAN relaxation of the glass in our DFT code, 6 runs (110 atoms): 186 to 774 s each on 16 vCPUs (AMD EPYC, Intel Xeon).", "levels of the glass in our DFT code, once with HSE06 and twice with dielectric-dependent PBE0, 6 runs (110 atoms): 382 to 676 s each on 16 vCPUs (AMD EPYC, Intel Xeon).", "melt and quench of the insulator on the channel with PET-MAD, 10 runs (293 atoms): 808 to 1,729 s each on 16 vCPUs (AMD EPYC, Intel Xeon).", "r²SCAN relaxation of the stack in our DFT code, 10 runs (383 atoms): 372 to 898 s each on 16 vCPUs (AMD EPYC, Intel Xeon)."]}